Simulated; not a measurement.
{"formula": "C", "space_group": "Fd-3m", "property": "the gap and the moments in a hybrid functional", "method": {"name": "a hybrid functional, starting from the crystal as relaxed in r²SCAN", "program": "dft", "settings": {"hybrid": "B3LYP"}, "run_in": "B3LYP", "as_run": ["The DFT code calculated the crystal as relaxed in r²SCAN, with no atom moved, in B3LYP, which has 20% exact exchange at every range, with parameters fitted to molecules."], "in_general": "Bands and any moments are made self-consistent in the hybrid from the ground state's magnetic order, with atoms held and without spin–orbit coupling. The less a crystal screens, the more exact exchange it needs. In our tests against 125 nonmagnetic solids' measured gaps, HSE06 was mostly nearer where PBE0 gave under 5 eV, which averaged 0.5 too wide. PBE0 was nearer above. Beyond 6.5 eV both fell short. The DFT code gives the levels and the moments, and our own scripts find the band edges among them."}, "notes": ["The DFT code calculated the crystal as relaxed in r²SCAN, with no atom moved, in B3LYP, which has 20% exact exchange at every range, with parameters fitted to molecules."], "values": {"band_gap_by_B3LYP_in_eV": 5.99}, "structure": {"origin_choice": 2, "cell": {"a": 3.56}, "sites": [["C", "8a", 0.125, 0.125, 0.125]], "relaxed_in": "r²SCAN", "starting_structure": "a measured one from the Crystallography Open Database"}, "notes_on_the_results": {"notes": ["Band gap (B3LYP): 5.99 eV, indirect, from Γ to a point near k = (0.72, 0, 0). The least direct gap is 7.45 eV, at Γ. r²SCAN's own gap is 4.36 eV, and its least direct gap is 5.90 eV. Here k is in the reciprocal axes of the conventional cell."]}, "run_times": {"this_calculation": ["B3LYP single point with band energies (2 atoms, 432 k-points, bands at 2 k-points): 2 s on 16 vCPUs (Intel Xeon)."]}}